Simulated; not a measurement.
{"material": "amorphous La₂Si₂O₇", "defect": "O vacancy", "method": "These results are calculated by density functional theory, in the hybrid HSE06 unless a key names another functional. The film is modelled by 6 periodic cells, with no surface, which were chosen from 8 for a low energy, a wide gap and few dangling bonds. First the learned potential PET-MAD-S 1.6 quenched them from the melt at about 70 K/ps, with springs to keep hot anions from pairing. r²SCAN then aged each by keeping whichever of over 100 local disturbances lowered it, and r²SCAN+rVV10 relaxed it to zero stress. Plain r²SCAN then relaxed its atoms once more. Each site is a random O atom of a cell. The film only relaxes about the defect, and isn't melted or annealed with it. The search can move the defect by a bond or more, and to another place at each charge. Our plane-wave PAW DFT code relaxed each charge at fixed volume and spin, first in r²SCAN (500 eV) from distorted starts and from the neighbouring charges' structures, and then in HSE06 (450 eV) from the best of those, at Γ. Spin–orbit coupling and zero-point motion are left out. Charged cells have Kumagai and Oba's correction, and vertical levels that of Gake et al., both in our own code, with the film's dielectric constants from perturbation theory in r²SCAN, at Γ in one to three of its cells.", "known_error": "In our tests, mostly on vacancies, H and main-group guests in oxides and nitrides, a site's thermodynamic level in HSE06 moved by 0.05 eV in VASP at the same structures (root mean square), by 0.2 in a cell four times as large, and by 0.2 with 60% more starts, which moved a mean of six sites by 0.1. Most hardly moved, and a few by 1 eV or more. Those starts moved HSE06's vertical levels by 0.4 eV, and formation energies in both HSE06 and r²SCAN by 0.2, apart from two sites in Si₃N₄. Where we compared them, HSE06's gaps of such cells lay from about 1.5 eV under measured ones (SiO₂ and AlN) to about 1 over (Nb₂O₅), so whether a level near an edge is in a real film's gap isn't settled.", "check_against_measurements": "In HSE06, eleven vertical levels in amorphous oxides were 0.9 eV from measured absorption, photoemission and detrapping energies (root mean square), which misses our bar of 0.6, though an absorption also has the attraction that these leave out. The error in a change was 1.2 eV, against 2.1 for predicting none. HSE06's thermodynamic levels in two silicate glasses failed against redox potentials in melts: under 80% of pairs were in order, and changes were worse than predicting none. A melt compensates each charge and these cells don't, and the errors follow the defect's charge, by about 1 eV for each unit.", "definitions": "A level is the Fermi level at which two relaxed charges are equal in energy, whatever barrier lies between them. A vertical level keeps the atoms of its first charge, and has no attraction between electron and hole. Each method's edges are its own highest filled and lowest empty levels of the same cell with nothing added. They can be tail states, and they and the film's own traps can lie on the miscoordinated atoms that a fast quench leaves. U is the level at which a charge gains an electron less that at which it loses one. It is given only at sites where every carrier is on or beside the defect, so its mean needn't be the difference of the mean levels. A carrier counts as spread if under about half of it lies in a sphere of 15 atoms' volume. So small a cell can't hold a shallow, hydrogen-like state. A state with no unpaired electron is spin-restricted. Each method has its own state of each charge, which is the lowest that it found, except that one with a spread carrier has to be 0.7 eV lower to count, and one with a carrier trapped elsewhere 0.5 eV. Charges that weren't tried can be lower, as the film itself can trap further carriers. A bond is any contact within 0.45 Å of the covalent radii's sum that no third atom bridges at over 80°. Formation energies have the Fermi level at the method's own valence edge, and exchange atoms with O₂ molecules. They leave out what the glass itself gained, where undoing the defect shows a gain. That as first relaxed is of the vacancy where it was made, with no search. An atom's spin or share is that in its Voronoi cell.", "charges_tried": ["+2", "+1", "0", "−1", "−2"], "site": "2 of 6", "place_angstrom": [1.9, 2.44, 2.27], "bonds_of_the_O_that_was_there_in_r2scan": "Si at 1.64, La at 2.42, La at 2.43, La at 2.52 Å", "the_host_cells_atoms_by_number_of_bonds_in_r2scan": {"La": {"6": 3, "7": 6, "8": 11}, "O": {"2": 3, "3": 46, "4": 21}, "Si": {"4": 20}}, "structure_before_relaxing_made_from_the_r2scan_host": {"lattice_angstrom": [[11.827, -0.189, -0.436], [-0.199, 11.083, 0.387], [-0.418, 0.364, 11.994]], "positions_angstrom": {"La1": [1.03, 6.84, 3.81], "La2": [10.43, 5.67, 6.01], "La3": [8.43, 5.66, 9.57], "La4": [3.99, 1.27, 1.88], "La5": [2.91, 9.39, 6.31], "La6": [5.82, 4.3, 0.14], "La7": [7.05, 10.59, 5.03], "La8": [8.84, 6.11, 2.24], "La9": [1.8, 6.75, 9.69], "La10": [2.69, 10.22, 9.88], "La11": [7.77, 9.98, 1.3], "La12": [11.55, 1.12, 1.29], "La13": [2.99, 3.25, 8.86], "La14": [9.23, 2.0, 6.92], "La15": [5.1, 6.84, 8.0], "La16": [2.03, 3.06, 4.61], "La17": [10.99, 10.38, 5.57], "La18": [5.8, 3.87, 4.61], "La19": [10.89, 8.59, 11.68], "La20": [8.29, 9.49, 8.28], "O21": [2.77, 7.09, 5.68], "O22": [8.95, 10.99, 6.29], "O23": [1.11, 5.15, 5.8], "O24": [4.07, 0.0, 7.26], "O25": [2.17, 2.31, 6.85], "O26": [2.13, 4.99, 2.81], "O27": [11.23, 2.18, 9.66], "O28": [1.05, 8.43, 1.99], "O29": [6.11, 4.75, 8.75], "O30": [0.45, 8.97, 9.79], "O31": [10.27, 4.05, 8.0], "O32": [6.45, 2.63, 1.75], "O33": [5.21, 0.39, 9.42], "O34": [1.73, 1.18, 9.04], "O35": [5.89, 10.26, 2.7], "O36": [4.79, 6.58, 1.01], "O37": [1.58, 9.41, 4.34], "O38": [9.56, 0.3, 8.83], "O39": [3.09, 4.09, 12.76], "O40": [-0.1, 6.92, 8.24], "O41": [9.83, 8.36, 1.66], "O42": [7.16, 8.4, 6.33], "O43": [2.78, 8.4, 11.36], "O44": [4.95, 7.71, 3.37], "O45": [5.21, 2.36, 7.78], "O46": [7.23, 3.42, 6.64], "O47": [10.95, 10.37, 3.06], "O48": [11.35, 2.41, 3.29], "O49": [6.78, 0.2, 7.2], "O50": [1.0, 4.36, 9.55], "O51": [6.89, 7.72, 9.32], "O52": [4.47, 0.16, -0.29], "O53": [9.88, 7.75, 9.54], "O54": [4.22, 6.35, 10.51], "O55": [8.41, 6.4, 4.69], "O56": [9.17, 1.73, 11.07], "O57": [7.08, 7.73, 1.85], "O58": [10.85, 7.92, 4.13], "O59": [8.65, 9.45, 3.68], "O60": [6.31, 5.38, 2.65], "O61": [6.08, 6.04, 5.99], "O62": [8.91, 3.49, 2.67], "O63": [4.16, 2.32, 3.9], "O64": [11.52, 1.29, 6.61], "O65": [6.67, 1.3, 11.32], "O66": [3.29, 8.36, 8.47], "O67": [7.57, 3.89, 11.29], "O68": [4.69, 9.82, 4.89], "O69": [10.53, 5.81, 0.51], "O70": [3.0, 5.49, 7.84], "O71": [7.98, 9.22, 11.2], "O72": [10.54, 4.64, 10.42], "O73": [7.57, 2.56, 9.08], "O74": [4.69, 2.82, 10.55], "O75": [8.45, 6.34, 7.27], "O76": [5.42, 8.64, 11.3], "O77": [10.81, 5.09, 3.42], "O78": [3.41, 9.66, 2.52], "O79": [0.43, 6.75, 11.61], "O80": [10.78, 11.03, 11.55], "O81": [7.37, 1.86, 4.06], "O82": [1.22, 10.73, 7.26], "O83": [10.42, 8.93, 7.3], "O84": [7.2, 6.57, 11.58], "O85": [9.87, 3.5, 5.2], "O86": [1.48, 11.13, 2.13], "O87": [0.69, 4.02, 0.8], "O88": [3.65, 4.54, 5.53], "O89": [8.69, 1.0, 1.83], "Si90": [10.1, 8.98, 3.14], "Si91": [1.76, 9.68, 2.75], "Si92": [4.15, 7.63, 11.54], "Si93": [7.51, 6.82, 5.98], "Si94": [6.5, 3.36, 8.05], "Si95": [2.63, 5.58, 6.24], "Si96": [6.91, 8.04, 10.94], "Si97": [-0.56, 5.61, 12.13], "Si98": [1.21, 1.16, 7.49], "Si99": [10.27, 0.93, 10.11], "Si100": [11.28, 3.74, 9.22], "Si101": [10.29, 3.56, 3.65], "Si102": [7.83, 2.18, 2.52], "Si103": [4.75, 9.32, 3.36], "Si104": [7.74, 2.42, 10.74], "Si105": [2.14, 3.92, 1.61], "Si106": [5.8, 6.87, 2.28], "Si107": [11.1, 8.06, 8.48], "Si108": [5.38, 0.68, 7.8], "Si109": [5.1, 1.28, 10.8]}}, "gap_in_hse06_ev": 5.89, "gap_in_r2scan_ev": 4.62, "levels": [{"charges": "+2/+1", "above_valence_edge_in_hse06_ev": 4.83, "below_conduction_edge_in_hse06_ev": 1.06, "above_valence_edge_in_r2scan_ev": 3.89}, {"charges": "+1/0", "above_valence_edge_in_hse06_ev": 3.0, "below_conduction_edge_in_hse06_ev": 2.89, "above_valence_edge_in_r2scan_ev": 2.35}, {"charges": "0/−1", "above_valence_edge_in_hse06_ev": 5.49, "below_conduction_edge_in_hse06_ev": 0.4, "above_valence_edge_in_r2scan_ev": 4.52}, {"charges": "−1/−2", "above_valence_edge_in_hse06_ev": 5.43, "below_conduction_edge_in_hse06_ev": 0.46, "above_valence_edge_in_r2scan_ev": 4.56}, {"charges": "+2/0", "above_valence_edge_in_hse06_ev": 3.92, "below_conduction_edge_in_hse06_ev": 1.97, "above_valence_edge_in_r2scan_ev": 3.12}, {"charges": "0/−2", "above_valence_edge_in_hse06_ev": 5.46, "below_conduction_edge_in_hse06_ev": 0.43, "above_valence_edge_in_r2scan_ev": 4.54}], "vertical_levels": [{"from_charge": "+1", "to_charge": "+2", "above_valence_edge_in_hse06_ev": 1.0, "below_conduction_edge_in_hse06_ev": 4.89}, {"from_charge": "+1", "to_charge": "0", "above_valence_edge_in_hse06_ev": 5.08, "below_conduction_edge_in_hse06_ev": 0.81}, {"from_charge": "0", "to_charge": "+1", "above_valence_edge_in_hse06_ev": 0.01, "below_conduction_edge_in_hse06_ev": 5.89}, {"from_charge": "−1", "to_charge": "0", "above_valence_edge_in_hse06_ev": 4.17, "below_conduction_edge_in_hse06_ev": 1.73}, {"from_charge": "−1", "to_charge": "−2", "above_valence_edge_in_hse06_ev": 6.43, "below_conduction_edge_in_hse06_ev": -0.54, "notes_on_hse06": ["Here it lies within the conduction band."]}, {"from_charge": "−2", "to_charge": "−1", "above_valence_edge_in_hse06_ev": 3.19, "below_conduction_edge_in_hse06_ev": 2.7}], "u_by_charge_in_hse06_ev": {"+1": -1.83, "0": 2.49, "−1": -0.06}, "neutral_formation_energy_as_first_relaxed_in_hse06_ev": 5.46, "neutral_formation_energy_as_first_relaxed_in_r2scan_ev": 5.61, "gained_by_the_glass_itself_in_hse06_ev": 0.03, "states_in_hse06": [{"charge": "+2", "unpaired_electrons": 0, "lowest_of_the_charges_tried_at_fermi_levels": "below 3.92 eV", "formation_energy_in_hse06_ev": -2.95, "formation_energy_in_r2scan_ev": -1.15, "correction_included_in_hse06_ev": 0.27, "O_atoms_that_moved_over_1.2_angstrom_and_may_have_moved_the_defect": 1, "unpaired_electrons_tried_in_either_method": [0], "starts": {"HSE06": 1, "r²SCAN": 16}, "largest_force_ev_per_angstrom": 0.05, "relaxed_positions_of_atoms_that_moved_over_0.15_angstrom": {"La1": [0.91, 6.96, 3.7], "La8": [8.72, 6.15, 2.34], "La11": [7.59, 9.95, 1.32], "La12": [11.14, 1.18, 1.33], "La13": [3.05, 3.28, 8.65], "La17": [11.06, 10.27, 5.66], "La19": [10.7, 8.75, 11.78], "O21": [2.61, 7.15, 5.49], "O25": [2.18, 2.24, 6.7], "O28": [0.88, 8.91, 2.15], "O30": [0.44, 8.8, 10.01], "O35": [5.72, 10.33, 2.7], "O36": [4.8, 6.43, 0.91], "O37": [1.34, 9.75, 4.6], "O39": [2.98, 3.89, 12.88], "O44": [4.63, 7.78, 3.11], "O47": [10.79, 10.42, 3.09], "O59": [8.48, 9.45, 3.63], "O60": [6.21, 5.43, 2.77], "O63": [4.02, 2.42, 3.77], "O68": [4.76, 9.64, 4.95], "O69": [10.98, 5.96, 0.58], "O70": [2.97, 5.61, 7.73], "O72": [10.78, 4.75, 10.46], "O78": [3.2, 9.99, 2.81], "O79": [1.2, 5.91, 12.12], "O82": [1.24, 10.64, 7.47], "O83": [10.45, 8.93, 7.46], "O86": [1.39, 11.69, 2.62], "O87": [0.58, 3.67, 1.1], "Si91": [1.54, 10.12, 3.03], "Si95": [2.56, 5.66, 6.13], "Si97": [-0.39, 5.39, 12.31], "Si103": [4.6, 9.38, 3.38], "Si105": [2.15, 4.41, 1.28]}}, {"charge": "+1", "unpaired_electrons": 1, "carriers": "on or beside the defect", "formation_energy_in_hse06_ev": 1.89, "formation_energy_in_r2scan_ev": 2.75, "correction_included_in_hse06_ev": 0.06, "O_atoms_that_moved_over_1.2_angstrom_and_may_have_moved_the_defect": 1, "atoms_with_most_spin": [{"atom": "Si91", "spin": 0.58, "from_where_the_vacancy_was_made_angstrom": 3.6, "bonds": "O at 1.62, O at 1.63, O at 1.70 Å"}], "unpaired_electrons_tried_in_either_method": [1], "starts": {"HSE06": 1, "r²SCAN": 25}, "largest_force_ev_per_angstrom": 0.032, "relaxed_positions_of_atoms_that_moved_over_0.15_angstrom": {"La1": [0.94, 6.67, 3.71], "La4": [4.29, 1.41, 1.89], "La12": [11.32, 1.21, 1.27], "O21": [2.58, 7.11, 5.55], "O26": [2.02, 4.77, 2.8], "O28": [1.01, 8.59, 2.25], "O35": [5.76, 10.37, 2.66], "O37": [1.39, 9.95, 4.61], "O44": [4.64, 7.85, 3.09], "O60": [6.22, 5.49, 2.77], "O69": [10.62, 5.77, 0.64], "O78": [3.18, 10.09, 2.75], "O82": [1.23, 10.63, 7.45], "O86": [1.7, 13.25, 2.56], "Si91": [1.51, 9.95, 3.0], "Si103": [4.6, 9.46, 3.33], "Si105": [2.11, 3.7, 1.58]}}, {"charge": "0", "unpaired_electrons": 0, "carriers": "on or beside the defect", "lowest_of_the_charges_tried_at_fermi_levels": "above 3.92 eV and below 5.46 eV", "formation_energy_in_hse06_ev": 4.89, "formation_energy_in_r2scan_ev": 5.1, "O_atoms_that_moved_over_1.2_angstrom_and_may_have_moved_the_defect": 1, "shortest_new_or_shortened_unbridged_contacts_between_the_films_cations": ["Si97–Si105 at 2.38 Å"], "other_minima": [{"uncorrected_energy_over_this_in_hse06_ev": 0.6, "unpaired_electrons": 0}], "unpaired_electrons_tried_in_either_method": [0, 2], "starts": {"HSE06": 2, "r²SCAN": 39}, "largest_force_ev_per_angstrom": 0.007, "relaxed_positions_of_atoms_that_moved_over_0.15_angstrom": {"La1": [0.84, 6.83, 3.43], "La2": [10.54, 5.9, 5.9], "La4": [3.71, 1.42, 1.74], "La12": [11.4, 1.08, 1.43], "La14": [9.28, 2.07, 7.07], "La16": [2.0, 3.24, 4.46], "La17": [10.85, 10.47, 5.61], "O21": [3.52, 7.14, 6.05], "O22": [8.85, 11.07, 6.42], "O23": [1.33, 5.62, 5.61], "O25": [2.04, 2.48, 6.72], "O27": [11.37, 2.13, 9.99], "O28": [1.04, 8.69, 1.82], "O31": [10.21, 4.0, 8.48], "O34": [1.74, 1.18, 8.87], "O37": [1.71, 9.02, 4.27], "O48": [11.29, 2.36, 3.45], "O49": [6.66, 0.06, 7.24], "O50": [1.02, 4.36, 9.73], "O61": [6.2, 5.92, 5.99], "O62": [8.9, 3.47, 2.83], "O63": [3.99, 2.43, 3.71], "O69": [11.13, 5.93, 0.96], "O72": [10.75, 4.53, 10.93], "O75": [8.58, 6.26, 7.21], "O76": [5.57, 8.59, 11.33], "O78": [3.42, 9.82, 2.45], "O79": [0.39, 6.91, 11.42], "O80": [10.72, 11.02, 11.75], "O82": [1.18, 10.88, 6.95], "O84": [7.46, 6.58, 11.65], "O85": [9.92, 3.61, 5.38], "O86": [1.47, 11.29, 2.65], "O87": [1.54, 2.71, 1.89], "Si95": [2.84, 5.7, 6.21], "Si96": [7.06, 8.0, 10.96], "Si97": [-0.14, 5.7, 12.33], "Si98": [1.2, 1.23, 7.33], "Si100": [11.34, 3.71, 9.6], "Si101": [10.26, 3.54, 3.81], "Si105": [2.08, 4.18, 1.39]}}, {"charge": "−1", "unpaired_electrons": 1, "carriers": "on or beside the defect", "formation_energy_in_hse06_ev": 10.39, "formation_energy_in_r2scan_ev": 9.62, "correction_included_in_hse06_ev": 0.17, "O_atoms_that_moved_over_1.2_angstrom_and_may_have_moved_the_defect": 1, "shortest_new_or_shortened_unbridged_contacts_between_the_films_cations": ["La12–Si91 at 3.08 Å"], "atoms_with_most_spin": [{"atom": "La16", "spin": 0.21, "from_where_the_vacancy_was_made_angstrom": 2.3, "bonds": "O at 2.35, O at 2.38, O at 2.44, O at 2.53, O at 2.59, O at 2.66, O at 2.68 Å"}, {"atom": "La17", "spin": 0.13, "from_where_the_vacancy_was_made_angstrom": 5.1, "bonds": "O at 2.31, O at 2.35, O at 2.44, O at 2.45, O at 2.46, O at 2.89, O at 2.99 Å"}], "unpaired_electrons_tried_in_either_method": [1], "starts": {"HSE06": 1, "r²SCAN": 44}, "largest_force_ev_per_angstrom": 0.028, "relaxed_positions_of_atoms_that_moved_over_0.15_angstrom": {"La4": [4.2, 1.33, 1.95], "La12": [11.7, 0.96, 1.45], "O37": [1.43, 9.23, 4.43], "O44": [4.78, 7.77, 3.18], "O47": [10.78, 10.34, 3.19], "O48": [11.38, 2.52, 3.16], "O59": [8.48, 9.33, 3.63], "O68": [4.79, 9.71, 4.93], "O78": [3.28, 9.93, 2.73], "O82": [1.27, 10.66, 7.48], "O86": [1.79, 13.38, 2.54], "Si91": [1.55, 9.87, 2.88]}}, {"charge": "−2", "unpaired_electrons": 0, "carriers": "on or beside the defect", "lowest_of_the_charges_tried_at_fermi_levels": "above 5.46 eV", "formation_energy_in_hse06_ev": 15.82, "formation_energy_in_r2scan_ev": 14.18, "correction_included_in_hse06_ev": 0.51, "O_atoms_that_moved_over_1.2_angstrom_and_may_have_moved_the_defect": 1, "shortest_new_or_shortened_unbridged_contacts_between_the_films_cations": ["La9–Si105 at 3.38 Å"], "unpaired_electrons_tried_in_either_method": [0], "starts": {"HSE06": 1, "r²SCAN": 33}, "largest_force_ev_per_angstrom": 0.017, "relaxed_positions_of_atoms_that_moved_over_0.15_angstrom": {"La2": [10.47, 5.63, 6.15], "La3": [8.53, 5.7, 9.8], "La4": [3.85, 1.4, 1.77], "La9": [1.5, 6.38, 10.39], "La10": [2.61, 10.09, 9.85], "La12": [11.49, 1.3, 1.27], "La13": [3.02, 3.24, 8.57], "La15": [5.03, 6.78, 8.14], "La16": [2.02, 3.18, 4.35], "La17": [11.13, 10.22, 5.59], "La19": [10.72, 8.56, 11.78], "O24": [4.17, 0.13, 6.99], "O25": [2.11, 2.24, 6.62], "O27": [11.22, 2.17, 9.98], "O28": [0.95, 8.66, 2.16], "O30": [0.48, 8.82, 9.94], "O31": [10.3, 3.84, 8.09], "O32": [6.57, 2.74, 1.8], "O37": [1.45, 9.56, 4.57], "O39": [3.5, 4.03, 13.07], "O40": [-0.13, 6.7, 8.53], "O43": [2.71, 8.3, 11.44], "O44": [4.83, 7.76, 3.23], "O50": [1.05, 4.14, 9.47], "O52": [4.34, 0.16, -0.38], "O55": [8.46, 6.31, 4.82], "O56": [9.03, 1.5, 11.07], "O60": [6.32, 5.47, 2.79], "O64": [11.54, 1.14, 6.59], "O65": [6.52, 1.32, 11.27], "O66": [3.5, 8.52, 8.46], "O68": [4.83, 9.74, 4.9], "O69": [9.98, 5.82, 0.23], "O72": [10.78, 4.76, 10.42], "O74": [4.56, 2.82, 10.44], "O78": [3.29, 9.81, 2.72], "O79": [0.13, 6.81, 12.2], "O82": [1.3, 10.61, 7.36], "O83": [10.58, 8.75, 7.31], "O84": [6.97, 6.55, 11.5], "O86": [1.43, 11.37, 2.51], "O87": [1.77, 2.71, 1.84], "Si91": [1.64, 9.86, 2.99], "Si97": [-0.84, 5.45, 12.56], "Si105": [2.3, 4.21, 1.22], "Si107": [11.16, 7.95, 8.58], "Si109": [4.96, 1.29, 10.7]}}]}